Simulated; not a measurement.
{"fragment": "Zr(CH3NCH2)", "formula": "ZrC2H5N", "face": "D0₂₃-ZrAl₃(110)", "about": "Part of a network of reactions for the thermal atomic layer deposition of ZrAl3 on itself. The slab was cut from the crystal at rev-vdW-DF2's lattice (a = 4.007, c = 17.296 Å), and is 8.6 Å thick, with its lowest 57% of atoms held and Al outermost. In rev-vdW-DF2 it had the lowest surface energy of 26 endings of 5 low-index faces that aren't polar, each in its smallest cell, at chemical potentials midway between those of the film's equilibria with its two neighbouring solids. In rev-vdW-DF2's tests of this slab with Cl, CO and an adatom, a finer k-mesh than the energies' moved an energy of adsorption by up to 0.03 eV (1.9%), a wider cell (where the site was the same) by 0.01 eV (0.7%), and more held layers by 0.05 eV (3.6%), where the percentages are of those energies' mean size. The film is taken to be this form of the crystal, though it may grow in another, or be amorphous.", "method": "Plane-wave PAW DFT. rev-vdW-DF2 made the structures and vibrations, from starts that learned potentials proposed, and r²SCAN+rVV10, optB88-vdW and RPBE are single points on those structures. optB88-vdW is close kin to rev-vdW-DF2, so their agreement shows little, and RPBE has no dispersion, so it binds large fragments too weakly. A star marks what is adsorbed. Each fragment is alone in its cell on a clean face, where a film that grows is crowded and rough. Energies are electronic, with no zero-point energy unless they say so. The slab is Al66Zr18, with its lowest 48 atoms held, in a cell of 1.47 nm² by 27.5 Å, with a dipole correction. Its k-mesh is 2×2 shifted for structures and 3×3 shifted for energies, which are extrapolated from a Gaussian smearing of 0.2 eV. Each energy had a search for lower electronic states. rev-vdW-DF2's also tested for a magnet, and the other methods have spin only where it found one. Free molecules and solids were relaxed in rev-vdW-DF2 too, in cells and meshes of their own, and each method has one cutoff for them and the slab. Atoms count as bonded within 1.22 times the sum of their covalent radii plus 0.1 Å, and hollows of different stacking aren't told apart. Wavenumbers are with the slab held still, so by the reduced mass the stretch of a bond to one of its atoms is too low, by up to about half where that atom is much the lighter.", "search": "The learned potential PET-MAD relaxed 112 starts, which were made by docking it at random sites. It then tried 64 changes to the lowest. Another learned potential relaxed 144 more starts. DFT relaxed 5 of the proposed structures.", "known_errors": ["Against 9 binding energies of H, O and small molecules on Ru, Rh and Ir, derived from measurements, the mean absolute error was 0.33 eV (29% of the mean size) in rev-vdW-DF2, 0.49 (43%) in r²SCAN+rVV10, 0.33 (29%) in optB88-vdW and 0.29 (25%) in RPBE. In rev-vdW-DF2, all of them were too strong. RPBE's error is mostly that of NH₃ and two alkanes, which it binds too weakly or not at all. In rev-vdW-DF2, 7 differences between them of over 0.2 eV (0.61 on average) were 25% off, and 100% had the right sign. So rev-vdW-DF2 missed our pass mark (0.2 eV and 25%, with differences under 50% off and 85% right in sign). Trends between faces are barely tested. No measured case had a halogen, a precursor or a large ligand, or was on Mo or a compound.", "In all 26 whole reactions that were checked against tabulated enthalpies (of metal halides, carbonyls and RuO₄), all four methods put the way from the gaseous precursor to the film too far uphill, by a mean 1.6 to 1.9 eV a molecule (47% to 57% of the mean size). Their spread doesn't show this error, and how it's shared among the steps is unknown.", "A random 75 early fragments were searched again, about three times as hard and from another seed. In rev-vdW-DF2 that found a state over 0.1 eV lower (3% of a mean formation energy) in 6 of them, by at most 0.8 eV. The larger ones among them had had about 50 to 65 starts on PET-MAD, where later ones have 112."], "formation_energy_eV": {"reaction": "Zr(solid) + 2 CH4(g) + NH3(g) → Zr(CH3NCH2)* + 3 H2(g)", "rev-vdW-DF2": 1.35, "r²SCAN+rVV10": 1.47, "optB88-vdW": 1.32, "RPBE": 2.19, "range": "0.87 eV, 55% of their mean size (0.15 eV without RPBE)", "signs": "agree"}, "in_rev-vdW-DF2": {"bonded": "Zr to 5 Al and 1 Zr; C to 1 Al; N to 1 Al", "bonds_to_the_slab_Å": {"Zr1–Al(s)": [2.65, 2.73, 2.92, 2.93, 3.03], "Zr1–Zr(s)": [3.57], "C2–Al(s)": [2.21], "N5–Al(s)": [1.95]}, "own_bonds_Å": {"Zr1–C2": 2.38, "C2–H3": 1.11, "C2–H4": 1.11, "Zr1–N5": 2.23, "C2–N5": 1.46, "N5–C6": 1.46, "C6–H7": 1.1, "C6–H8": 1.1, "C6–H9": 1.11}, "bader_charge_e": -0.48, "bader_charges_e": {"Zr1": 0.91, "C2": -0.35, "H3": 0.03, "H4": -0.02, "N5": -1.4, "C6": 0.32, "H7": 0.01, "H8": 0.01, "H9": -0.02}, "work_function_eV": {"clean": 4.21, "with_it": 3.62}, "d_band_centre_of_the_bonded_atoms_when_clean_eV": 1.24, "largest_move_of_a_slab_atom_Å": 0.42, "poses_and_their_eV_above_it_on_the_structures_mesh": [["Zr to 5 Al and 1 Zr; C to 1 Al; N to 1 Al", 0.0], ["Zr to 5 Al; C to 1 Al", 0.06], ["Zr to 5 Al; C to 1 Al", 0.11], ["Zr to 5 Al and 1 Zr; C to 1 Al; N to 1 Al", 0.12], ["Zr to 5 Al and 1 Zr; N to 1 Al", 0.31]], "structure_Å": "Zr1 0.00 0.00 1.10; C2 -1.36 1.71 2.04; H3 -2.04 2.58 2.02; H4 -0.77 1.79 2.98; N5 -2.03 0.43 1.90; C6 -2.61 -0.16 3.11; H7 -3.45 0.45 3.48; H8 -2.98 -1.17 2.88; H9 -1.86 -0.23 3.92; Zr(s) 1.77 1.81 -1.41; Al(s) -0.15 -0.24 -1.54; Al(s) -2.75 0.20 0.11; Al(s) -0.61 2.47 0.10; Al(s) 0.43 -2.71 -0.18; Al(s) 2.48 -0.79 -0.24"}, "run_times": ["a search for a fragment's poses with the learned potential PET-MAD (93 atoms): 495 s on 16 vCPUs (AMD EPYC).", "relaxations with a learned potential, and not DFT (93 atoms): 44 s on one shared H100.", "rev-vdW-DF2 relaxation of a slab, 6 runs (84 to 93 atoms): 34 to 539 s each on 16 vCPUs (AMD EPYC, Intel Xeon).", "rev-vdW-DF2 single point on a slab, with a search for lower electronic states, 4 runs (84 to 93 atoms): 20 to 343 s each on 16 vCPUs (AMD EPYC).", "r²SCAN+rVV10 single point on a slab, with a search for lower electronic states, 2 runs (84 to 93 atoms): 112 to 162 s each on 16 vCPUs (AMD EPYC).", "optB88-vdW single point on a slab, with a search for lower electronic states, 2 runs (84 to 93 atoms): 58 to 71 s each on 16 vCPUs (AMD EPYC, Intel Xeon).", "RPBE single point on a slab, with a search for lower electronic states, 2 runs (84 to 93 atoms): 30 to 89 s each on 16 vCPUs (AMD EPYC, Intel Xeon).", "rev-vdW-DF2 force constants of an adsorbate by finite differences in the DFT code, 2 runs (93 atoms): 363 to 699 s each on 16 vCPUs (AMD EPYC, Intel Xeon)."]}